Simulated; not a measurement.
{"formula": "K3YF6", "space_group": "P2_1/c", "property": "relaxed structure and formation energy", "method": {"name": "r²SCAN", "program": "dft", "known_error": "On oxides and halides in our tests, it missed measured formation enthalpies by 0.07 eV per atom and volumes by 1% on average. Its competing phases and elements may have used one too. Put on one zero, their energies agreed within 0.13 meV per atom in nine of ten, but about one magnetic run in fifty ended in another state."}, "notes": ["A learned potential took the relaxation's first steps, and DFT finished it. No distortion of lower symmetry was looked for, except any that an order of spins or orbitals brings, so the crystal may be unstable against one.", "The hull is built from a list of measured and predicted phases of these elements, in the same method. Most of those were relaxed by a learned potential and then loosely by DFT, which in a few left the potential's cell as it was.", "In our tests the cohesive energies of 22 transition metals missed by 0.4 eV per atom on average, and a compound carries its elements' errors in proportion.", "A label such as K1 counts that element's sites, in the structure's order.", "The formation energy is relative to bcc K, hcp Y (ferromagnetic in r²SCAN, unlike the real metal; the moments lower it by about 40 meV per atom) and F₂ molecules.", "The gap of a halide in r²SCAN is typically 25 to 35% too narrow, by our tests."], "values": {"formation_energy_eV_per_atom": -3.579, "energy_above_hull_meV_per_atom": 22, "cohesive_energy_eV_per_atom": 4.77, "band_gap_eV": 7.41, "gap_is_direct": false, "least_direct_gap_eV": 7.51, "density_g_per_cm3": 2.88, "volume_Å3_per_atom": 18.48, "magnetic_order": "none", "dimensions_of_bonding": 3, "is_polar": false, "nearest_neighbours_Å": {"Y–F": 2.17, "K–F": 2.56}, "neighbours": {"K1": "6 F (2 at 2.56, 2 at 2.63 and 2 at 2.65 Å) [KF₆ octahedron, angles 82 to 98°]", "K2": "8 F at 2.63 to 3.46 Å [1 more F at 3.87 Å]", "Y": "6 F (4 at 2.17 and 2 at 2.18 Å) [YF₆ octahedron]", "F1": "1 Y at 2.17 Å and 4 K (2 at 2.56 to 2.65 and 2 at 3.00 to 3.10 Å)", "F2": "1 Y at 2.18 Å and 4 K (2 at 2.65, 1 at 2.83 and 1 at 3.46 Å)", "F3": "1 Y at 2.17 Å and 3 K (2 at 2.63 and 1 at 2.67 Å)"}, "shortest_distances_of_other_pairs_Å": {"K–K": 3.64, "K–Y": 3.72}, "lowest_mixture_of_other_formulas": [{"formula": "K2YF5", "space_group": "Pnma", "share_of_atoms": 0.8, "formation_energy_eV_per_atom": -3.769, "structure_is_from": "the Materials Project"}, {"formula": "KF", "space_group": "Fm-3m", "share_of_atoms": 0.2, "formation_energy_eV_per_atom": -2.929, "structure_is_from": "the Materials Project"}], "energy_above_that_mixture_meV_per_atom": 22}, "structure": {"cell": {"a": 6.291, "b": 6.57, "c": 10.805, "beta": 124.17}, "sites": [["K", "2a", 0, 0, 0], ["K", "4e", 0.2224, 0.0556, 0.7426], ["Y", "2d", 0.5, 0, 0.5], ["F", "4e", 0.1706, 0.1786, 0.4496], ["F", "4e", 0.2507, 0.7328, 0.4225], ["F", "4e", 0.3965, 0.0643, 0.2751]], "relaxed_in": "r²SCAN", "before_relaxation": {"source": "a calculated one from the Materials Project", "space_group": "P2_1/c", "cell": {"a": 6.282, "b": 6.567, "c": 10.779, "beta": 124.17}, "sites": [["K", "2a", 0, 0, 0], ["K", "4e", 0.2237, 0.0563, 0.7431], ["Y", "2d", 0.5, 0, 0.5], ["F", "4e", 0.1695, 0.1776, 0.4501], ["F", "4e", 0.252, 0.7318, 0.4235], ["F", "4e", 0.3944, 0.0634, 0.2741]]}}, "notes_on_the_results": {"notes": ["Learned potentials relaxed some other structures of this formula and put them higher, and DFT didn't calculate them. The nearest is in space group Fm-3m, and is estimated to lie about 85 meV per atom higher.", "The relaxed crystal is itself among the listed phases, one from the Materials Project, and the Materials Project or the COD lists a sample in its space group.", "No moments survive from a start with parallel spins.", "The band gap is indirect, from the zone-boundary point k = (0.5, 0, 0) to Γ. The least direct gap lies at Γ. Here k is in the reciprocal axes of the conventional cell."]}, "run_times": {"relaxation_and_ground_state": ["r²SCAN single point (20 atoms, 24 k-points, spin-polarised): 13 s on 4 vCPUs (AMD EPYC).", "r²SCAN single point (20 atoms, 96 k-points): 6 s on 16 vCPUs (AMD EPYC).", "r²SCAN relaxation (20 atoms, 24 k-points, 4 steps): 4 s on 16 vCPUs (AMD EPYC).", "r²SCAN single point with band energies, 2 runs (20 atoms, 24 k-points): 5 s (bands at 34 k-points) and 9 s (bands at 85 k-points) on 16 vCPUs.", "Together these used 7.3 vCPU-minutes."]}}